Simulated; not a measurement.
{"formula": "Eu3In2P4", "space_group": "Pnnm", "property": "band gap", "method": {"name": "HSE06, without phonons or spin–orbit coupling", "program": "our DFT code", "known_error": "In our tests on three rock-salt chalcogenides of divalent europium, HSE06's gap was 1 to 1.5 eV narrower than the measured one, and we have no test on its other compounds."}, "notes": ["With divalent europium this gap depends on the code: VASP's is usually about 0.3 eV narrower than our DFT code's.", "HSE06 with spin–orbit coupling isn't set up here for magnets.", "Spin–orbit coupling, which is left out, may change this gap.", "The remaining notes are on the crystal's structure and ground state.", "r²SCAN can make the volume of a compound of divalent Eu 5% too small."], "caution": "The crystal's structure or ground state is in some doubt; see the notes after the results.", "values": {"band_gap_eV": 0.26, "gap_type": "direct", "valence_top_at": "Γ", "conduction_bottom_at": "Γ", "least_direct_gap_eV": 0.26, "band_gap_with_spin_orbit_eV": null}, "measured": ["Measured: band gap 0.5 eV (approximate, from ln rho = Eg/2kT fit over 130-300 K, resistivity vs temperature).", "Measured: band gap 0.45 eV (orthorhombic, 298 K).", "Measured: band gap 0.5 eV (approximate, from Eg/2kT fit over 130-300 K, resistivity vs temperature)."], "structure": {"cell": {"a": 6.549, "b": 15.943, "c": 4.272}, "sites": [["Eu", "2a", 0, 0, 0], ["Eu", "4g", 0.2903, 0.1974, 0], ["In", "4g", 0.1425, 0.4114, 0], ["P", "4g", 0.2301, 0.8298, 0], ["P", "4g", 0.2472, 0.5692, 0]], "relaxed_in": "r²SCAN+rVV10", "starting_structure": "a measured one from the Crystallography Open Database"}, "ground_state": {"method": "r²SCAN+rVV10", "program": "our DFT code", "energy_above_hull_meV_per_atom": 0, "band_gap_eV": 0.0, "magnetic_order": "ferromagnetic"}, "notes_on_the_results": {"notes": ["Both edges belong to the majority spin.", "The remaining notes are on the crystal's structure and ground state.", "Learned potentials relaxed some other structures of this formula and put them higher, and DFT didn't calculate them, so one may still be lower.", "r²SCAN puts europium's filled 4f states too high, which often closes a gap, and then makes its magnetic order unreliable. In that functional the crystal's electrons nearly fill whole bands, so the real one may well be a semiconductor.", "r²SCAN+rVV10 can choose the wrong magnetic order in a metal."]}, "run_times": {"this_property": ["Our DFT code, HSE06 single point with band energies, 2 runs (18 atoms, 32 k-points, spin-polarised): 70 s (bands at 4 k-points) and 2.3 min (bands at 9 k-points) on 32 vCPUs (AMD EPYC).", "Our DFT code, PBEsol+U single point, 2 runs (18 atoms, 8 k-points, spin-polarised): 13 to 19 s each on 4 vCPUs (Intel Xeon).", "Our DFT code, PBEsol+U search for the lowest filling of the orbitals (18 atoms, 8 k-points, spin-polarised, light settings): 90 s on 4 vCPUs (Intel Xeon).", "Our DFT code, HSE06 single point with band energies (18 atoms, 32 k-points, bands at 9 k-points, spin-polarised): 7.6 min on 32 vCPUs (AMD EPYC).", "Together these used 6.0 vCPU-hours."]}}